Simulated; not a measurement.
{"formula": "Hf2AuC", "space_group": "Cmcm", "property": "optical response and colour of a metal", "method": {"name": "r²SCAN", "program": "dft", "known_error": "In our tests on 21 metals, its reflectance near 633 nm missed the measured one by 4 percentage points in the median, but by 19 to 28 in copper, TiN and AuAl₂, and in an earlier test by 38 in VN."}, "notes": ["The spectrum is that of independent particles, without local fields or spin–orbit coupling. The free electrons' damping isn't calculated, but taken as 0.1 eV. The transitions between bands are smeared by 0.1 eV, and their lifetimes, which would smooth peaks and dips, are left out.", "A reflectance is a flat surface's at normal incidence, and the colour is that of its mirror reflection in daylight. They and ε are means over polarisations. The film is free-standing and has that mean ε, and the sunlight is AM1.5G. The sphere is far smaller than the wavelength, and a value for a range is a mean over photon energy.", "r²SCAN puts the filled d bands of Au too high, so any transitions from them begin too low, in a true metal by some tenths of an eV.", "The lowest plasmon is taken as the first energy at which ε₁ rises through zero with an ε₂ under 2, or under 5 if that zero is sharp. The strongest peak of energy loss can lie far higher. Over 8 eV ε₁ often grazes zero, so the plasmon can be many eV wide, and another zero could have counted. Its energy hasn't been tested against measurement."], "values": {"unscreened_plasma_energy_of_free_electrons_eV": 3.54, "least_unscreened_plasma_energy_over_polarisations_eV": 2.87, "polarisation_of_plasmon_and_onset": "along a", "lowest_plasmon_eV": 15.89, "interband_onset_eV": null, "reflectance_percent": {"450 nm": 43, "550 nm": 49, "633 nm": 45, "650 nm": 45}, "permittivity_at_633_nm": {"ε1": 5.4, "ε2": 15}, "interband_ε2": {"0.5 eV": 39, "0.75 eV": 46, "1 eV": 29, "1.25 eV": 20, "1.5 eV": 15, "2 eV": 15, "3 eV": 12, "5 eV": 8.7}, "colour_CIELAB": {"L*": 74, "a*": -3, "b*": 4, "C*": 5}, "sunlight_absorbed_by_an_opaque_piece_percent": 48, "daylight_through_a_10_nm_film_percent": 28, "width_of_hyperbolic_range_eV": 0.0, "absorption_of_a_small_sphere_in_water_um2_per_um3": {"400 to 700 nm": 16, "700 to 1350 nm": 6.8}, "mean_interband_ε2_from_800_to_2500_nm": 30}, "structure": {"cell": {"a": 3.23, "b": 17.178, "c": 4.624}, "sites": [["Hf", "4c", 0, 0.1046, 0.25], ["Hf", "4c", 0, 0.2895, 0.25], ["Au", "4c", 0, 0.4549, 0.25], ["C", "4c", 0, 0.6971, 0.25]], "relaxed_in": "r²SCAN", "starting_structure": "a calculated one from the Open Quantum Materials Database"}, "ground_state": {"method": "r²SCAN", "program": "dft", "energy_above_hull_meV_per_atom": 5, "magnetic_order": "none"}, "notes_on_the_results": {"notes": ["The free electrons' plasma energy is 3.54 eV (4.2 along a, 2.9 along b and 3.4 along c). The plasmon is given for light polarised along a, where the crystal conducts best. That polarisation's ε₁ first rises through zero at 0.62 eV, but with an ε₂ of 62 that is too damped to count as a plasmon. The lowest zero that is sharp, or has little loss, is the plasmon at 15.89 eV.", "For light polarised along a, the ε₂ of the transitions between bands is already over 1 at 0.3 eV, the lowest energy that is looked at, so no onset is given. A clear window, in which it stays under 1 just above the plasmon, is looked for only where the plasmon lies under 5 eV.", "At 633 nm, depending on the polarisation, it reflects 46% along a, 45% along b and 43% along c, a contrast of 3 points.", "The absorption of a small sphere of it in water has no strong, clear peak between 0.5 and 5 eV, but rises to 43 μm² per μm³ by 5 eV. The sphere's plasmon needs ε₁ near −3.5 and a small ε₂.", "From 0.93 eV to 1.75 eV, ε₁ is negative for one polarisation and positive for another, and that is the widest of several such stretches. But to count as hyperbolic it has to be larger in size than ε₂ in both, and no such range is 0.05 eV wide. Within that stretch it comes nearest at 1.40 eV, where ε is −10 + 18i along a, 1.4 + 22i along b and 5.5 + 9.3i along c."]}, "run_times": {"this_property": ["r²SCAN single point with independent-particle optics (8 atoms, 450 k-points, 225-point k-mesh for the optics, 135 bands, k·p interpolation between the k-points): 96 s on 4 vCPUs (AMD EPYC)."]}}